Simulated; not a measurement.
{"subject": "A step of wet etching: the Si–N bond of SiH₃–NHSiH₃, attacked in water by F⁻, with 3 further water molecules", "context": "The cluster is a free molecule that stands for one site of hydrogen-rich nitride or polysilazane, with no lattice to hold it. The etchant is met in ammonium fluoride and buffered HF. Clusters and etchants are crossed systematically, so this needn't be a workable etch, and one step's rate isn't a film's etch rate.", "cluster_smiles": "[SiH3][NH:2][SiH3:1]", "etchant_smiles": "[F-:3]", "numbered_atoms": "1 is the centre, 2 leaves it, and 3 or an atom like it attacks. Protons on N, O, S and halogens are free to move, so the names are of the starting forms.", "total_charge": -1, "method": {"search": "A learned potential (OrbMol-v2), with a correction for the solvent that we fitted to DFT, searched at random for the complexes, intermediates and saddles, with protons passing directly or by way of the other molecules. It kept only paths on which the named etchant breaks the named bond, though a water may bind the centre too, and which leave the cluster's other bonds whole. So an attack by another of the molecules, on another bond or on a capping group may be faster. Most of that search ran on a quicker network that we taught to copy the potential, which then refined the lowest. All structures are closed shells, so no path by way of radicals, or of the solid's own electrons and holes, was searched.", "structures_and_vibrations": "B3LYP-D4 in PySCF, in a C-PCM continuum of water with SMD's radii (but at least 2 Å for metals), then converged the lowest candidates, followed each saddle downhill to both its ends by relaxations in short steps, and gave the vibrations, by differences of its forces. Its basis is def2-SVP on H to F, and def2-TZVP on heavier atoms without the main groups' f functions, with diffuse functions on N, chalcogens and halogens. Every structure, vibration and energy here is from DFT or beyond. ", "energies": "Final energies are single points by PySCF, in the def2-TZVPD basis with density fitting, in SMD's continuum of water at 25 °C, with SMD18's radii for Br and I and at least 2 Å for each metal. Elements past Kr have def2's scalar-relativistic core potentials, and there is no other relativity, no spin–orbit coupling and no counterpoise correction. The second continuum is C-PCM, with 1.2 times the van der Waals radii (1.32 Å for H, and at least 2.4 Å for metals) and no surface tensions. The values in a vacuum are on the same structures. There most ions with two or more negative charges don't bind their last electrons, which only the basis holds in. CCSD(T) is a composite estimate of its basis limit in a vacuum, with ωB97M-V's solvation energy added: Hartree–Fock in quadruple zeta, MP2's correlation extrapolated from triple and quadruple zeta (both by PySCF), and Psi4's DLPNO-CCSD(T) less its local MP2 in triple zeta, with its normal cut-offs, but for a tight one on pairs and looser ones on triples. The bases are jun-cc-pV(n+d)Z for H, B to F and Al to Cl, cc-pwCVnZ for the d block, and aug-cc-pwCVnZ less its highest diffuse shell for the heavier p block, with core potentials from Cu on. The d block's outer cores and the heavier p block's d shells are correlated, and other cores are frozen. On 14 small reactions of ours, the local approximation was 0.014 eV (0.6% of their mean size) from canonical CCSD(T) on average, and at most 0.04 eV (3%), and bound every complex a little too weakly.", "charges_and_bond_orders": "Charges, Wiberg's bond orders (both in intrinsic atomic orbitals) and frontier levels are ωB97M-V's in SMD. Atoms are numbered by their lines in that point's own structure, and angles are in degrees.", "free_energies": "A free energy adds to each method's energy the zero-point and thermal terms of a rigid rotor and harmonic oscillator, with Grimme's free-rotor entropy for soft modes, at 1 mol/L. Each state is the lowest arrangement that was found for it, with no symmetry number or entropy of conformers, so values are for one bond. Changes of conformer and of hydrogen bonds, the moves of protons away from an intermediate's centre or within the reactants' and products' complexes, and a metal's uptake of water are all taken to be fast.", "barriers_and_rates": "The barrier is the largest rise in free energy along the path, from the separate reactants, their complex, or any intermediate that is reached before that rise's top. B3LYP-D4, with estimated thermal terms, judges which minima off the path are so reached. But where such a minimum seemed deep enough to raise the barrier, and its way in lay within about 30 kJ/mol of that top, ωB97M-V at 25 °C settles it for all methods. Every method's barrier is along the path that is lowest by ωB97M-V, which needn't be its own lowest. Rates are Eyring's, with no tunnelling or recrossing. The continuum is that of pure water at 25 °C at every temperature, which is a rough stand-in for a hot or concentrated bath, and its own entropy is counted in the energy. Bringing molecules together costs a gas's entropy here, so a barrier from the separate reactants probably grows too fast with temperature, by roughly 15 kJ/mol in 100 K, and these rates give no reliable activation energy."}, "known_errors": "These calculations missed their check against measurements, in every method. On 31 measured rates of molecules in water, ωB97M-V's barriers are 13 kJ/mol (17%) off on average, which is over a hundredfold in rate. It orders 49 of 53 clearly different pairs of molecules' rates rightly, but its differences are about as far off as the measured ones are large. Against 19 etch rates of Si, Ge and their compounds, each taken as one site's barrier, it's 27 kJ/mol (30%) off, and orders only 16 of 21 clear pairs rightly, so it doesn't predict selectivities. Its 22 activation energies are 30 kJ/mol (51%) too low on average. No molecule tested an oxidation, fluoride's attack on Si, or any bond of Si or Ge but Si–O, and nothing tested HfO₂, ZrO₂, a low-k film or any III–V compound but AlN. For Si–N bonds, ωB97M-V's barriers are 38 kJ/mol (40%) too low on average against six etch rates of silicon nitride, and they wrongly make it faster than silica in dilute HF. In our own tests, three new searches in place of the one, with an earlier and less thorough way of following them up, moved 102 barriers by 4 kJ/mol (6%) on average, 13 of them by over 10, and by at most 26. Converging and vibrating the structures again in a triple-zeta basis on every atom moved 21 smaller cases' barriers by 1.2 kJ/mol (1.4%) on average, and by at most 4. The forces leave out the grid's response. Adding it, on a finer grid, moved 34 structures' free energies by 0.3 kJ/mol on average (0.4% of a typical barrier), and by at most 3.", "separate_reactants": {"about": "The zero of every level is the cluster alone at 1 mol/L, and the etchant together with its waters at 1 mol/L, each in the continuum.", "cluster": {"centre": "Si3", "centre's_charge": 0.95, "centre's_neighbours": [{"atoms": "Si3–N2", "group": "NH(Si), which leaves", "length_ang": 1.728, "bond_order": 0.82, "charge": -1.19, "hydrogen_bonds_accepted": 0}, {"atoms": "Si3–H8", "group": "H", "length_ang": 1.487, "bond_order": 0.91, "charge": -0.18, "angle_from_the_leaving_atom": 112}, {"atoms": "Si3–H9", "group": "H", "length_ang": 1.482, "bond_order": 0.94, "charge": -0.16, "angle_from_the_leaving_atom": 108}, {"atoms": "Si3–H10", "group": "H", "length_ang": 1.488, "bond_order": 0.91, "charge": -0.18, "angle_from_the_leaving_atom": 112}], "highest_filled_eV": -9.619, "lowest_empty_eV": 1.093}, "etchant_with_its_waters": {"molecules": "F⁻ + 3 H₂O", "highest_filled_eV": -11.043, "imaginary_modes_counted_as_real_per_cm": ["44i"]}}, "mechanism": "associative: the centre takes a new group, and the bond breaks afterwards", "lowest_path_found": [{"point": "the reactants' complex", "molecules": "Si₂H₇N + F⁻ + 3 H₂O", "free_energy_at_25_C_kJ_per_mol": {"ωB97M-V": 22.8, "PBE0-D3(BJ)": 22.1, "r²SCAN-D4": 19.1, "LC-ωPBE-D3(BJ)": 24.4, "CCSD(T)": 24.8, "ωB97M-V in C-PCM": 25.4}, "energy_without_thermal_terms_by_ωB97M-V_kJ_per_mol": -27.6, "centre": "Si3", "centre's_charge": 0.94, "centre's_neighbours": [{"atoms": "Si3–N2", "group": "NH(Si), which leaves", "length_ang": 1.722, "bond_order": 0.83, "charge": -1.2, "hydrogen_bonds_accepted": 0}, {"atoms": "Si3–H12", "group": "H", "length_ang": 1.485, "bond_order": 0.93, "charge": -0.17, "angle_from_the_leaving_atom": 108}, {"atoms": "Si3–H13", "group": "H", "length_ang": 1.486, "bond_order": 0.92, "charge": -0.17, "angle_from_the_leaving_atom": 111}, {"atoms": "Si3–H14", "group": "H", "length_ang": 1.49, "bond_order": 0.9, "charge": -0.19, "angle_from_the_leaving_atom": 113}]}, {"point": "saddle 1", "what": "Between the two ends of its descents, Si3–F4 forms.", "unstable_mode_per_cm": "41i", "that_mode_mostly_changes": ["Si3–F4"], "free_energy_at_25_C_kJ_per_mol": {"ωB97M-V": 40.2, "PBE0-D3(BJ)": 46.2, "r²SCAN-D4": 38.0, "LC-ωPBE-D3(BJ)": 50.0, "CCSD(T)": 46.5, "ωB97M-V in C-PCM": 36.7}, "energy_without_thermal_terms_by_ωB97M-V_kJ_per_mol": -29.8, "centre": "Si3", "centre's_charge": 0.96, "centre's_neighbours": [{"atoms": "Si3–N2", "group": "NH(Si), which leaves", "length_ang": 1.737, "bond_order": 0.8, "charge": -1.18, "hydrogen_bonds_accepted": 0}, {"atoms": "Si3–F4", "group": "F", "length_ang": 2.235, "bond_order": 0.15, "charge": -0.65, "hydrogen_bonds_accepted": 2, "angle_from_the_leaving_atom": 79}, {"atoms": "Si3–H12", "group": "H", "length_ang": 1.486, "bond_order": 0.89, "charge": -0.2, "angle_from_the_leaving_atom": 119}, {"atoms": "Si3–H13", "group": "H", "length_ang": 1.515, "bond_order": 0.86, "charge": -0.24, "angle_from_the_leaving_atom": 99}, {"atoms": "Si3–H14", "group": "H", "length_ang": 1.486, "bond_order": 0.89, "charge": -0.2, "angle_from_the_leaving_atom": 119}], "other_imaginary_modes_counted_as_real_per_cm": ["11i"]}, {"point": "intermediate 1", "what": "an adduct", "molecules": "Si₂H₇NF⁻ + 3 H₂O", "free_energy_at_25_C_kJ_per_mol": {"ωB97M-V": 37.4, "PBE0-D3(BJ)": 42.9, "r²SCAN-D4": 35.5, "LC-ωPBE-D3(BJ)": 45.1, "CCSD(T)": 42.7, "ωB97M-V in C-PCM": 37.5}, "energy_without_thermal_terms_by_ωB97M-V_kJ_per_mol": -33.4, "centre": "Si3", "centre's_charge": 0.96, "centre's_neighbours": [{"atoms": "Si3–N2", "group": "NH(Si), which leaves", "length_ang": 1.765, "bond_order": 0.75, "charge": -1.16, "hydrogen_bonds_accepted": 1}, {"atoms": "Si3–F4", "group": "F", "length_ang": 2.026, "bond_order": 0.23, "charge": -0.64, "hydrogen_bonds_accepted": 2, "angle_from_the_leaving_atom": 83}, {"atoms": "Si3–H12", "group": "H", "length_ang": 1.489, "bond_order": 0.89, "charge": -0.2, "angle_from_the_leaving_atom": 120}, {"atoms": "Si3–H13", "group": "H", "length_ang": 1.488, "bond_order": 0.89, "charge": -0.2, "angle_from_the_leaving_atom": 120}, {"atoms": "Si3–H14", "group": "H", "length_ang": 1.531, "bond_order": 0.83, "charge": -0.27, "angle_from_the_leaving_atom": 96}]}, {"point": "saddle 2", "what": "Between the two ends of its descents, H11 moves from O7 to N2.", "unstable_mode_per_cm": "819i", "that_mode_mostly_changes": ["O7–H11", "N2–H11"], "free_energy_at_25_C_kJ_per_mol": {"ωB97M-V": 64.9, "PBE0-D3(BJ)": 58.8, "r²SCAN-D4": 51.3, "LC-ωPBE-D3(BJ)": 66.8, "CCSD(T)": 70.8, "ωB97M-V in C-PCM": 61.4}, "energy_without_thermal_terms_by_ωB97M-V_kJ_per_mol": 4.3, "centre": "Si3", "centre's_charge": 0.99, "centre's_neighbours": [{"atoms": "Si3–N2", "group": "NH₂(Si), which leaves", "length_ang": 1.982, "bond_order": 0.47, "charge": -1.04, "hydrogen_bonds_accepted": 0}, {"atoms": "Si3–F4", "group": "F", "length_ang": 1.791, "bond_order": 0.4, "charge": -0.67, "hydrogen_bonds_accepted": 1, "angle_from_the_leaving_atom": 176}, {"atoms": "Si3–H12", "group": "H", "length_ang": 1.486, "bond_order": 0.9, "charge": -0.2, "angle_from_the_leaving_atom": 92}, {"atoms": "Si3–H13", "group": "H", "length_ang": 1.487, "bond_order": 0.89, "charge": -0.21, "angle_from_the_leaving_atom": 88}, {"atoms": "Si3–H14", "group": "H", "length_ang": 1.484, "bond_order": 0.9, "charge": -0.2, "angle_from_the_leaving_atom": 89}], "other_changing_bonds": [{"atoms": "N2–H11", "length_ang": 1.216, "bond_order": 0.51}, {"atoms": "O7–H11", "length_ang": 1.316, "bond_order": 0.34}]}, {"point": "intermediate 2", "what": "an adduct", "molecules": "Si₂H₈NF + OH⁻ + 2 H₂O", "free_energy_at_25_C_kJ_per_mol": {"ωB97M-V": 53.2, "PBE0-D3(BJ)": 49.6, "r²SCAN-D4": 46.0, "LC-ωPBE-D3(BJ)": 54.7, "CCSD(T)": 58.7, "ωB97M-V in C-PCM": 52.8}, "energy_without_thermal_terms_by_ωB97M-V_kJ_per_mol": -6.1, "centre": "Si3", "centre's_charge": 1.03, "centre's_neighbours": [{"atoms": "Si3–N2", "group": "NH₂(Si), which leaves", "length_ang": 2.098, "bond_order": 0.39, "charge": -0.97, "hydrogen_bonds_accepted": 0}, {"atoms": "Si3–F4", "group": "F", "length_ang": 1.727, "bond_order": 0.45, "charge": -0.68, "hydrogen_bonds_accepted": 0, "angle_from_the_leaving_atom": 179}, {"atoms": "Si3–H12", "group": "H", "length_ang": 1.486, "bond_order": 0.89, "charge": -0.21, "angle_from_the_leaving_atom": 86}, {"atoms": "Si3–H13", "group": "H", "length_ang": 1.482, "bond_order": 0.9, "charge": -0.2, "angle_from_the_leaving_atom": 86}, {"atoms": "Si3–H14", "group": "H", "length_ang": 1.483, "bond_order": 0.9, "charge": -0.2, "angle_from_the_leaving_atom": 86}], "imaginary_modes_counted_as_real_per_cm": ["19i"]}, {"point": "held point 1", "what": "No clearly lower saddle was found for this part, in which Si3–N2 breaks. So B3LYP-D4 held that bond at a series of lengths, and relaxed each structure from its neighbour, starting from an arrangement that the learned potential had searched for. This is that scan's highest point.", "scan's_lengths_ang": [2.1, 2.14, 2.29, 2.45, 2.61, 2.77, 2.93, 3.09, 3.25, 3.41, 3.57, 3.74], "scan's_B3LYP-D4_energies_above_a_minimum_with_the_bond_whole_kJ_per_mol": [-0.9, -0.7, 2.2, 6.7, 11.3, 15.6, 19.7, 23.7, 27.5, 31.0, 33.9, 35.5], "free_energy_at_25_C_kJ_per_mol": {"ωB97M-V": 78.0, "PBE0-D3(BJ)": 80.7, "r²SCAN-D4": 72.8, "LC-ωPBE-D3(BJ)": 85.5, "CCSD(T)": 81.0, "ωB97M-V in C-PCM": 80.3}, "energy_without_thermal_terms_by_ωB97M-V_kJ_per_mol": 27.3, "centre": "Si3", "centre's_charge": 1.09, "centre's_neighbours": [{"atoms": "Si3–N2", "group": "NH₂(Si), which leaves", "length_ang": 3.736, "bond_order": 0, "charge": -1.06, "hydrogen_bonds_accepted": 0}, {"atoms": "Si3–F4", "group": "F", "length_ang": 1.635, "bond_order": 0.61, "charge": -0.6, "hydrogen_bonds_accepted": 0, "angle_from_the_leaving_atom": 171}, {"atoms": "Si3–H12", "group": "H", "length_ang": 1.479, "bond_order": 0.92, "charge": -0.17, "angle_from_the_leaving_atom": 83}, {"atoms": "Si3–H13", "group": "H", "length_ang": 1.474, "bond_order": 0.92, "charge": -0.17, "angle_from_the_leaving_atom": 69}, {"atoms": "Si3–H14", "group": "H", "length_ang": 1.475, "bond_order": 0.92, "charge": -0.17, "angle_from_the_leaving_atom": 69}]}, {"point": "the products' complex", "molecules": "SiH₄OF⁻ + SiH₅N + 2 H₂O", "free_energy_at_25_C_kJ_per_mol": {"ωB97M-V": 11.9, "PBE0-D3(BJ)": 16.8, "r²SCAN-D4": 10.3, "LC-ωPBE-D3(BJ)": 20.0, "CCSD(T)": 18.3, "ωB97M-V in C-PCM": 7.1}, "energy_without_thermal_terms_by_ωB97M-V_kJ_per_mol": -56.3, "centre": "Si3", "centre's_charge": 1.05, "centre's_neighbours": [{"atoms": "Si3–N2", "group": "NH₂(Si), which leaves", "length_ang": 4.128, "bond_order": 0, "charge": -1.02, "hydrogen_bonds_accepted": 1}, {"atoms": "Si3–F4", "group": "F", "length_ang": 1.84, "bond_order": 0.37, "charge": -0.68, "hydrogen_bonds_accepted": 1}, {"atoms": "Si3–O5", "group": "OH", "length_ang": 1.807, "bond_order": 0.52, "charge": -0.93, "hydrogen_bonds_accepted": 1}, {"atoms": "Si3–H12", "group": "H", "length_ang": 1.491, "bond_order": 0.89, "charge": -0.22}, {"atoms": "Si3–H13", "group": "H", "length_ang": 1.492, "bond_order": 0.88, "charge": -0.23}, {"atoms": "Si3–H14", "group": "H", "length_ang": 1.486, "bond_order": 0.89, "charge": -0.22}], "imaginary_modes_counted_as_real_per_cm": ["6i"]}], "barrier": {"at_25_C_kJ_per_mol": {"ωB97M-V": 78.0, "PBE0-D3(BJ)": 80.7, "r²SCAN-D4": 72.8, "LC-ωPBE-D3(BJ)": 85.5, "CCSD(T)": 81.0, "ωB97M-V in C-PCM": 80.3}, "range_over_the_methods_kJ_per_mol": 12.7, "that_range_as_percent_of_ωB97M-V's_barrier": 16, "by_ωB97M-V_it_runs": "from the separate reactants to held point 1", "its_parts_by_ωB97M-V_kJ_per_mol": {"energy_in_a_vacuum": -6.8, "the_continuum": 34.2, "zero_point_energy": 0.4, "thermal_enthalpy": -0.2, "minus_T_times_entropy": 50.5}, "the_same_rise_by_the_structures'_B3LYP-D4_kJ_per_mol": 90.9}, "rates": [{"celsius": 25, "barrier_by_ωB97M-V_kJ_per_mol": 78.0, "log10_of_the_rate_per_second_with_1_mol_per_L_of_etchant": {"ωB97M-V": -0.9, "PBE0-D3(BJ)": -1.4, "r²SCAN-D4": 0.0, "LC-ωPBE-D3(BJ)": -2.2, "CCSD(T)": -1.4, "ωB97M-V in C-PCM": -1.3}, "log10_of_the_dilute_rate_constant_from_the_separate_reactants_by_ωB97M-V_L_per_mol_s": -0.9}, {"celsius": 80, "barrier_by_ωB97M-V_kJ_per_mol": 87.3, "log10_of_the_rate_per_second_with_1_mol_per_L_of_etchant": {"ωB97M-V": -0.1, "PBE0-D3(BJ)": -0.5, "r²SCAN-D4": 0.7, "LC-ωPBE-D3(BJ)": -1.2, "CCSD(T)": -0.5, "ωB97M-V in C-PCM": -0.4}}], "net_reaction": {"about": "That bond's reaction with the neutral reagent, between separate molecules in the continuum with no explicit water, each at 1 mol/L but for water, which is pure. Against eight measured equilibria, ωB97M-V's net reactions are 28 kJ/mol (109%) too favourable for the four in which HF replaces a borate's OH, and 6 (47%) off on average for the rest. Against the NBS tables (Wagman et al., J. Phys. Chem. Ref. Data 11, Suppl. 2, 1982), ωB97M-V in SMD hydrates a lone HF 14 kJ/mol (43%) too weakly, and a water 4 kJ/mol (16%) too strongly, which by itself makes the side with HF too high.", "smiles": "F + [SiH3]N[SiH3] >> F[SiH3] + N[SiH3]", "free_energy_at_25_C_kJ_per_mol": {"ωB97M-V": -62.2, "PBE0-D3(BJ)": -56.7, "r²SCAN-D4": -65.0, "LC-ωPBE-D3(BJ)": -57.3, "CCSD(T)": -60.4, "ωB97M-V in C-PCM": -63.7}, "energy_without_thermal_terms_by_ωB97M-V_kJ_per_mol": -60.4}, "other_saddles_or_held_points": {"about": "These are the structures' own B3LYP-D4 energies, with no thermal terms, above the reactants' complex. None is on the paths above.", "list": [{"between": ["the products' complex", "an adduct"], "is_a_saddle": true, "energy_kJ_per_mol": 26.9, "changing_bonds_ang": ["N–Si 2.25"]}, {"between": ["intermediate 2", "an adduct"], "is_a_saddle": true, "energy_kJ_per_mol": 58.5, "changing_bonds_ang": ["Si–O 2.54"]}, {"between": ["the products' complex", "intermediate 1"], "is_a_saddle": true, "energy_kJ_per_mol": 86.8, "changing_bonds_ang": ["N–Si 1.96", "Si–O 2.67", "O–H 1.67"]}]}, "starts_in_the_search": 9779, "doubts": ["Some of these results are doubtful; see the notes after them."], "series": ["Si–NHSiH₃, with NH₂ or H on the centre, in which what changes is the number of H groups on the centre", "SiH₃–NHSiH₃ with each etchant"], "structures_ang": {"the separate cluster": ["Si 0.939 0.065 -1.258", "N -0.004 0.612 0.083", "Si -0.938 -0.284 1.228", "H 2.367 0.458 -1.127", "H 0.448 0.623 -2.547", "H 0.842 -1.413 -1.302", "H -0.006 1.626 0.224", "H -2.368 0.123 1.211", "H -0.835 -1.718 0.870", "H -0.444 -0.092 2.618"], "the reactants' complex": ["Si -0.805 1.910 0.918", "N -0.572 0.214 0.732", "Si -1.253 -1.106 1.605", "F 1.221 -0.569 -1.376", "O 1.845 -2.637 0.082", "O 2.287 1.804 -1.218", "O -1.042 -0.600 -2.685", "H -0.981 2.567 -0.404", "H 0.330 2.595 1.596", "H -2.022 2.126 1.741", "H 0.114 -0.055 0.008", "H -2.420 -0.605 2.374", "H -1.697 -2.180 0.678", "H -0.306 -1.729 2.571", "H 1.622 -1.837 -0.466", "H 2.030 -2.287 0.966", "H 1.877 0.900 -1.295", "H 1.636 2.403 -1.612", "H -1.688 -0.320 -2.020", "H -0.175 -0.595 -2.197"], "saddle 1": ["Si 1.624 0.945 -1.004", "N 2.471 0.381 0.390", "Si 1.872 -0.470 1.780", "F -0.005 -0.232 0.590", "O -2.170 1.178 0.446", "O -1.199 -2.241 -0.662", "O -3.499 -0.608 -1.164", "H 0.606 1.999 -0.759", "H 1.035 -0.102 -1.875", "H 2.680 1.604 -1.836", "H 3.471 0.578 0.404", "H 1.033 0.262 2.765", "H 3.166 -0.616 2.555", "H 1.468 -1.893 1.634", "H -1.945 2.017 0.018", "H -1.304 0.689 0.525", "H -0.695 -1.533 -0.191", "H -2.032 -1.791 -0.912", "H -3.505 -0.275 -2.074", "H -3.070 0.109 -0.632"], "intermediate 1": ["Si 0.350 -0.361 -1.756", "N -0.909 -0.754 -0.623", "Si -0.674 -1.128 1.087", "F 0.971 0.030 0.846", "O 3.441 -0.916 0.825", "O -2.211 1.840 -0.456", "O 0.171 2.612 0.928", "H 1.571 -1.198 -1.629", "H -0.221 -0.627 -3.107", "H 0.749 1.066 -1.728", "H -1.677 -1.282 -1.039", "H 0.322 -2.157 1.496", "H -1.008 -0.114 2.122", "H -1.936 -1.983 1.227", "H 3.537 -1.334 -0.044", "H 2.513 -0.574 0.828", "H -2.988 1.767 0.119", "H -1.849 0.922 -0.510", "H -0.692 2.492 0.480", "H 0.541 1.700 0.933"], "saddle 2": ["Si -1.587 2.103 -1.028", "N -0.289 0.942 -1.248", "Si 1.166 0.916 0.097", "F 2.442 0.790 1.348", "O 1.978 -1.696 2.536", "O -0.237 -2.602 1.107", "O -1.114 -1.441 -1.062", "H -2.407 1.656 0.122", "H -2.438 2.174 -2.242", "H -1.052 3.459 -0.741", "H -0.725 -0.191 -1.186", "H 1.640 2.266 -0.303", "H 0.128 0.808 1.156", "H 1.728 -0.275 -0.589", "H 1.204 -1.997 2.005", "H 2.206 -0.820 2.168", "H -0.104 -3.529 0.861", "H 0.127 1.029 -2.183", "H -2.082 -1.441 -1.080", "H -0.585 -2.152 0.262"], "intermediate 2": ["Si -0.830 1.073 1.428", "N -0.272 -0.539 0.954", "Si 1.751 -0.939 1.340", "F 3.420 -1.266 1.641", "O -0.578 -0.674 -1.767", "O 1.416 0.936 -2.216", "O -2.924 0.436 -1.783", "H -2.307 1.113 1.549", "H -0.222 1.418 2.735", "H -0.374 2.022 0.391", "H -0.813 -1.280 1.411", "H 2.022 0.398 0.749", "H 1.574 -2.116 0.457", "H 1.367 -1.025 2.769", "H -0.408 -0.673 -0.094", "H -0.507 -1.533 -2.208", "H 1.824 1.057 -1.346", "H 0.650 0.285 -2.050", "H -2.778 1.319 -2.151", "H -2.009 -0.013 -1.810"], "held point 1": ["Si -1.056 1.777 1.778", "N -1.327 0.122 1.415", "Si 2.221 -0.719 0.606", "F 3.677 -1.196 0.034", "O -1.213 -0.808 -1.380", "O -0.581 1.655 -1.887", "O 0.724 -2.195 -2.386", "H 0.254 2.203 1.223", "H -2.073 2.740 1.258", "H -1.033 1.929 3.257", "H -1.998 -0.397 1.979", "H 2.472 -0.085 1.918", "H 1.672 0.243 -0.367", "H 1.398 -1.936 0.736", "H -1.333 -0.211 0.436", "H -2.056 -1.026 -1.802", "H 0.242 1.790 -1.395", "H -0.839 0.683 -1.695", "H 0.910 -2.897 -1.745", "H -0.060 -1.670 -1.983"], "the products' complex": ["Si 0.762 -1.746 -1.958", "N -0.658 -1.474 -0.995", "Si 0.391 1.434 1.740", "F 0.967 0.029 2.779", "O -0.125 2.762 0.628", "O 0.015 -2.279 1.683", "O -1.371 1.523 -1.413", "H 0.606 -1.429 -3.406", "H 1.851 -0.895 -1.422", "H 1.133 -3.177 -1.841", "H -1.457 -2.076 -1.206", "H 0.946 2.357 2.772", "H -0.998 0.928 1.942", "H 1.254 0.897 0.657", "H -0.231 -1.979 0.773", "H -0.736 3.394 1.036", "H 0.378 -1.476 2.115", "H -0.838 1.678 -2.207", "H -0.905 2.029 -0.691", "H -0.983 -0.498 -0.985"]}, "notes_on_the_results": {"doubts": ["The highest point of the climb is held point 1, and no saddle, so the barrier is only a rough one."]}, "run_times": ["search by a learned potential (OrbMol-v2) plus a model of solvation, 4 runs (10 to 20 atoms): 97 to 953 s each on 16 vCPUs (Intel Xeon).", "convergence of saddles, with the descents to their ends, by B3LYP-D4 in C-PCM water, in PySCF, 6 runs (20 atoms): 154 to 612 s each on 8 vCPUs (AMD EPYC, Intel Xeon).", "relaxation of the lowest candidates by B3LYP-D4 in C-PCM water, in PySCF, 5 runs (20 atoms): 25 to 633 s each on 8 vCPUs (AMD EPYC, Intel Xeon).", "vibrations by B3LYP-D4 in C-PCM water, in PySCF, 8 runs (20 atoms): 169 to 366 s each on 16 vCPUs (AMD EPYC, Intel Xeon).", "def2-TZVPD single points in PySCF, in four functionals in SMD water, and in ωB97M-V also in C-PCM and a vacuum, 15 runs (2 to 20 atoms): 11 to 483 s each on 4 vCPUs (AMD EPYC, Intel Xeon).", "relaxed scan of a bond by B3LYP-D4 in C-PCM water, in PySCF (20 atoms): 838 s on 8 vCPUs (AMD EPYC).", "search by a learned potential (OrbMol-v2) plus a model of solvation, 4 runs (2 to 10 atoms): 11 to 133 s each on 4 vCPUs (AMD EPYC).", "relaxation of the lowest candidates by B3LYP-D4 in C-PCM water, in PySCF, 5 runs (2 to 10 atoms): 12 to 149 s each on 4 vCPUs (AMD EPYC, Intel Xeon).", "vibrations by B3LYP-D4 in C-PCM water, in PySCF, 5 runs (2 to 10 atoms): 7 to 86 s each on 4 vCPUs (AMD EPYC, Intel Xeon)."]}